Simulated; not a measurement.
{"material": "monolayer ZrNCl on 1T-TaSe₂", "family": "contacts to monolayer semiconductors", "design": {"channel": "ZrNCl", "contact": "1T-TaSe2", "face": null}, "system": "monolayer ZrNCl on 1T-TaSe₂", "channel": "ZrNCl", "contact": "1T-TaSe₂", "contact_structure": "1T", "contact_face": "(0001)", "method": "One unstrained sheet on a slab of the contact, relaxed in r²SCAN+rVV10 by our DFT code, with 0.1 eV of Gaussian smearing, from a structure that the learned potential PET-MAD had chosen and relaxed. The Fermi level and the electrostatic potential are from r²SCAN+rVV10 single points in our DFT code. The work of separation is from r²SCAN+rVV10 single points on the whole and its two parts, in our DFT code. The free sheet's HSE06 band edges, from our DFT code, with corrections for spin–orbit coupling and the k-mesh from r²SCAN+rVV10 in VASP 6.6.1 (our patched build), are placed by the electrostatic potential at the sheet's innermost atoms. The values are the cells' weighted mean. The contact's top face has distorted and its underside hasn't, so the change in the vacuum level is counted from that top face, with the sheet removed and the contact's atoms left in place. That face's work function is from a single point on each bare slab, in r²SCAN+rVV10 in our DFT code, and wasn't checked against experiment.", "check_against_measurements": {"summary": "Against published spectra of 18 monolayers on clean conductors (such as those of Bruix et al.), hole barriers were 0.20 eV off (root mean square, and 0.64 at worst), and the change from one channel to another 0.13 eV off, while three monolayer transistors' electron barriers (Xing et al. and Liu et al.) were 0.16 to 0.63 eV under the calculated ones. The change from one contact to another is much less sure: in those spectra it was 0.23 eV off, no better than predicting no change (0.20), and in devices, mostly of thicker flakes that were calculated as one sheet, it was 0.34 eV off against 0.42, a gain that rests on one laboratory's series, with only 5 of 14 large calculated changes measured at half their size or more. One more measured contact gave no result, as its relaxation didn't settle. A later comparison, with one spectrum each of MoSSe, WSSe, PtTe₂, phosphorene, arsenene and PbI₂ (such as that of Sakano et al.), was worse: their hole barriers were 0.38 eV off (0.73 for phosphorene), and a change of channel 0.41 eV, against 0.73 for predicting none. Beyond those, only the dichalcogenides of Mo and W, PtSe₂, InSe and GaSe were compared. The other properties, the metallic compounds and most of the other contacts weren't.", "properties": {"electron barrier": {"bar": "missed, with an error of 0.23 eV in a change of contact in spectra, against 0.20 for predicting no change, though it met the bar in devices and, over all the spectra, for a change of channel", "least_change_taken_as_resolved": "0.45 eV"}, "hole barrier": {"bar": "missed, with an error of 0.23 eV in a change of contact in spectra, against 0.20 for predicting no change, though it met the bar in devices and, over all the spectra, for a change of channel", "least_change_taken_as_resolved": "0.45 eV"}}, "failed": {"a barrier's change between two contacts, against spectra": "an error in a change of 0.23 eV, against a bar of 0.40 and 0.20 for predicting no change, though it beat that against devices"}}, "limits": "This is an ideal, clean and static contact to an undoped sheet, unlike a metal that is evaporated straight onto one. The free sheet's edges are moved rigidly, which leaves out the contact's screening of the gap and the mixing of their states. Barriers read from transistors can be far lower. Only pure Fe, Co and Ni have spin, and no charge density wave is looked for, though a contact's free top layer can relax into one. The sheet can shift one thin slab's work function by up to about 0.3 eV.", "definitions": "The electron barrier is the sheet's conduction edge less the Fermi level, and the hole barrier the Fermi level less its valence edge. The spacing is between the two facing planes of atoms. The work of separation parts the two without letting either relax.", "free_sheet": {"structure": "β", "lattice_A": [3.604, 3.604], "ionisation_energy_eV": 7.379, "electron_affinity_eV": 4.498}, "values": {"electron_barrier_eV": 0.421, "hole_barrier_eV": 2.46, "work_function_of_slab_underside_eV": 4.842, "work_function_of_bare_top_face_eV": 5.021, "vacuum_level_change_on_adding_sheet_eV": -0.086, "rigid_work_of_separation_J_per_m2": 0.242, "spacing_between_outer_planes_A": 3.327}, "cells": [{"contact_thickness": "2 layers", "contact_strains": [0.0337, 0.0337], "area_A2": 11.25, "weight": 0.168, "values": {"electron_barrier_eV": 0.317, "hole_barrier_eV": 2.564, "work_function_of_slab_underside_eV": 4.879, "work_function_of_bare_top_face_eV": 4.873, "vacuum_level_change_on_adding_sheet_eV": -0.042, "rigid_work_of_separation_J_per_m2": 0.277, "spacing_between_outer_planes_A": 3.079}, "largest_force_eV_per_A": 0.014, "structure_from_learned_potential": {"cell_A": [[3.604, 0.0, 0.0], [-1.802, 3.121, 0.0], [0.0, 0.0, 32.879]], "symbols": ["Zr", "Zr", "N", "N", "Cl", "Cl", "Se", "Ta", "Se", "Se", "Ta", "Se"], "positions_A": [[1.801, 3.13, 24.078], [3.602, 4.169, 21.46], [1.801, 3.128, 21.903], [3.603, 4.168, 23.621], [1.795, 5.209, 25.879], [1.8, 5.211, 19.64], [0.001, 0.001, 16.485], [1.8, 1.041, 14.909], [0.002, 2.082, 13.33], [0.0, 0.0, 10.153], [1.802, 1.04, 8.576], [0.0, 2.081, 7.0]]}, "structure_after_dft": {"cell_A": [[3.604, 0.0, 0.0], [-1.802, 3.121, 0.0], [0.0, 0.0, 32.879]], "symbols": ["Zr", "Zr", "N", "N", "Cl", "Cl", "Se", "Ta", "Se", "Se", "Ta", "Se"], "positions_A": [[1.801, 3.132, 23.99], [3.603, 4.172, 21.369], [1.801, 3.132, 21.823], [3.603, 4.172, 23.536], [1.801, 5.212, 25.794], [1.801, 5.212, 19.568], [-0.001, 0.003, 16.488], [1.802, 1.043, 14.907], [-0.0, 2.084, 13.327], [0.0, 0.0, 10.333], [1.802, 1.04, 8.755], [0.0, 2.081, 7.171]]}}, {"contact_thickness": "2 layers", "contact_strains": [-0.0068, -0.0068], "area_A2": 134.96, "weight": 0.832, "values": {"electron_barrier_eV": 0.443, "hole_barrier_eV": 2.439, "work_function_of_slab_underside_eV": 4.834, "work_function_of_bare_top_face_eV": 5.051, "vacuum_level_change_on_adding_sheet_eV": -0.094, "rigid_work_of_separation_J_per_m2": 0.235, "spacing_between_outer_planes_A": 3.377}, "largest_force_eV_per_A": 0.03, "structure_from_learned_potential": {"cell_A": [[0.0, 12.483, 0.0], [-10.811, -6.242, 0.0], [0.0, 0.0, 33.415]], "symbols": ["Zr", "Zr", "N", "N", "Cl", "Cl", "Zr", "Zr", "N", "N", "Cl", "Cl", "Zr", "Zr", "N", "N", "Cl", "Cl", "Zr", "Zr", "N", "N", "Cl", "Cl", "Zr", "Zr", "N", "N", "Cl", "Cl", "Zr", "Zr", "N", "N", "Cl", "Cl", "Zr", "Zr", "N", "N", "Cl", "Cl", "Zr", "Zr", "N", "N", "Cl", "Cl", "Zr", "Zr", "N", "N", "Cl", "Cl", "Zr", "Zr", "N", "N", "Cl", "Cl", "Zr", "Zr", "N", "N", "Cl", "Cl", "Zr", "Zr", "N", "N", "Cl", "Cl", "Se", "Se", "Se", "Se", "Se", "Se", "Se", "Se", "Se", "Se", "Se", "Se", "Se", "Ta", "Ta", "Ta", "Ta", "Ta", "Ta", "Ta", "Ta", "Ta", "Ta", "Ta", "Ta", "Ta", "Se", "Se", "Se", "Se", "Se", "Se", "Se", "Se", "Se", "Se", "Se", "Se", "Se", "Se", "Se", "Se", "Se", "Se", "Se", "Se", "Se", "Se", "Se", "Se", "Se", "Se", "Ta", "Ta", "Ta", "Ta", "Ta", "Ta", "Ta", "Ta", "Ta", "Ta", "Ta", "Ta", "Ta", "Se", "Se", "Se", "Se", "Se", "Se", "Se", "Se", "Se", "Se", "Se", "Se", "Se"], "positions_A": [[-19.386, 1.44, 24.613], [-17.586, 2.479, 21.992], [-19.386, 1.441, 22.438], [-17.584, 2.478, 24.156], [-19.389, 3.52, 26.415], [-19.388, 3.531, 20.18], [-15.784, 1.439, 24.612], [-13.983, 2.478, 21.991], [-15.784, 1.438, 22.435], [-13.982, 2.476, 24.155], [-15.785, 3.518, 26.415], [-15.776, 3.519, 20.171], [-17.583, 4.559, 24.613], [-15.783, 5.598, 21.993], [-17.583, 4.557, 22.438], [-15.782, 5.597, 24.156], [-17.587, 6.639, 26.414], [-17.588, 6.633, 20.18], [-19.387, 7.68, 24.612], [-17.586, 8.72, 21.994], [-19.387, 7.679, 22.438], [-17.586, 8.72, 24.156], [-19.39, 9.76, 26.414], [-19.381, 9.763, 20.18], [-13.98, 4.558, 24.612], [-12.18, 5.599, 21.994], [-13.98, 4.556, 22.437], [-12.179, 5.598, 24.156], [-13.983, 6.638, 26.414], [-13.98, 6.636, 20.183], [-15.783, 7.679, 24.612], [-13.984, 8.719, 21.994], [-15.784, 7.678, 22.438], [-13.982, 8.719, 24.156], [-15.787, 9.76, 26.414], [-15.794, 9.756, 20.18], [-17.586, 10.803, 24.612], [-15.786, 11.841, 21.991], [-17.586, 10.802, 22.438], [-15.785, 11.841, 24.155], [-17.588, 12.881, 26.415], [-17.59, 12.89, 20.172], [-10.377, 4.56, 24.612], [-8.577, 5.602, 21.993], [-10.376, 4.558, 22.438], [-8.576, 5.6, 24.156], [-10.38, 6.64, 26.415], [-10.374, 6.646, 20.184], [-12.18, 7.68, 24.613], [-10.38, 8.721, 21.994], [-12.18, 7.679, 22.44], [-10.378, 8.72, 24.156], [-12.183, 9.76, 26.414], [-12.187, 9.761, 20.185], [-13.983, 10.801, 24.612], [-12.183, 11.84, 21.993], [-13.985, 10.8, 22.438], [-12.182, 11.84, 24.156], [-13.986, 12.881, 26.415], [-13.987, 12.875, 20.171], [-10.378, 10.802, 24.613], [-8.577, 11.84, 21.994], [-10.379, 10.802, 22.439], [-8.575, 11.84, 24.156], [-10.382, 12.881, 26.414], [-10.384, 12.887, 20.18], [-12.181, 13.921, 24.612], [-10.38, 14.961, 21.994], [-12.182, 13.92, 22.437], [-10.379, 14.96, 24.155], [-12.183, 16.0, 26.414], [-12.171, 15.999, 20.18], [0.062, -0.008, 16.626], [-0.839, 3.425, 16.635], [-3.357, 0.914, 16.625], [-5.867, -1.448, 16.74], [-8.302, -3.766, 16.729], [-1.628, 6.763, 16.738], [-4.22, 4.284, 16.725], [-6.691, 1.905, 16.876], [-9.129, -0.439, 16.877], [-2.427, 10.037, 16.726], [-4.983, 7.676, 16.96], [-7.448, 5.236, 16.746], [-9.944, 2.853, 16.872], [-1.372, 1.467, 15.091], [-2.42, 5.005, 15.145], [-4.997, 2.32, 15.082], [-7.33, 0.118, 15.093], [-9.605, -2.122, 15.079], [-3.223, 8.098, 15.147], [-5.498, 5.933, 15.143], [-8.082, 3.184, 15.096], [-10.35, 0.998, 15.094], [-3.954, -1.243, 15.15], [-6.242, -3.503, 15.146], [-8.585, 6.788, 15.153], [-0.347, 10.353, 15.078], [-1.914, -0.543, 13.574], [-2.833, 2.897, 13.56], [-5.267, 0.4, 13.499], [-7.691, -1.916, 13.489], [-10.196, -4.274, 13.564], [-3.635, 6.268, 13.354], [-6.125, 3.879, 13.493], [-8.583, 1.44, 13.28], [-0.325, 5.327, 13.5], [-4.433, 9.551, 13.362], [-6.882, 7.214, 13.358], [-9.347, 4.828, 13.499], [-1.12, 8.588, 13.494], [0.0, 0.0, 10.285], [-0.832, 3.361, 10.285], [-3.326, 0.96, 10.285], [-5.821, -1.44, 10.285], [-8.316, -3.841, 10.285], [-1.663, 6.722, 10.285], [-4.158, 4.321, 10.285], [-6.653, 1.92, 10.285], [-9.148, -0.48, 10.285], [-2.495, 10.083, 10.285], [-4.99, 7.682, 10.285], [-7.484, 5.281, 10.285], [-9.979, 2.881, 10.285], [-1.386, 1.44, 8.645], [-2.218, 4.801, 8.645], [-4.712, 2.401, 8.645], [-7.207, 0.0, 8.645], [-9.702, -2.401, 8.645], [-3.049, 8.162, 8.645], [-5.544, 5.762, 8.645], [-8.039, 3.361, 8.645], [-10.534, 0.96, 8.645], [-3.881, -0.96, 8.645], [-6.376, -3.361, 8.645], [-8.87, 6.722, 8.645], [-0.554, 10.563, 8.645], [-1.94, -0.48, 7.0], [-2.772, 2.881, 7.0], [-5.267, 0.48, 7.0], [-7.762, -1.92, 7.0], [-10.256, -4.321, 7.0], [-3.604, 6.242, 7.0], [-6.098, 3.841, 7.0], [-8.593, 1.44, 7.0], [-0.277, 5.281, 7.0], [-4.435, 9.603, 7.0], [-6.93, 7.202, 7.0], [-9.425, 4.801, 7.0], [-1.109, 8.642, 7.0]]}, "structure_after_dft": {"cell_A": [[0.0, 12.483, 0.0], [-10.811, -6.242, 0.0], [0.0, 0.0, 33.415]], "symbols": ["Zr", "Zr", "N", "N", "Cl", "Cl", "Zr", "Zr", "N", "N", "Cl", "Cl", "Zr", "Zr", "N", "N", "Cl", "Cl", "Zr", "Zr", "N", "N", "Cl", "Cl", "Zr", "Zr", "N", "N", "Cl", "Cl", "Zr", "Zr", "N", "N", "Cl", "Cl", "Zr", "Zr", "N", "N", "Cl", "Cl", "Zr", "Zr", "N", "N", "Cl", "Cl", "Zr", "Zr", "N", "N", "Cl", "Cl", "Zr", "Zr", "N", "N", "Cl", "Cl", "Zr", "Zr", "N", "N", "Cl", "Cl", "Zr", "Zr", "N", "N", "Cl", "Cl", "Se", "Se", "Se", "Se", "Se", "Se", "Se", "Se", "Se", "Se", "Se", "Se", "Se", "Ta", "Ta", "Ta", "Ta", "Ta", "Ta", "Ta", "Ta", "Ta", "Ta", "Ta", "Ta", "Ta", "Se", "Se", "Se", "Se", "Se", "Se", "Se", "Se", "Se", "Se", "Se", "Se", "Se", "Se", "Se", "Se", "Se", "Se", "Se", "Se", "Se", "Se", "Se", "Se", "Se", "Se", "Ta", "Ta", "Ta", "Ta", "Ta", "Ta", "Ta", "Ta", "Ta", "Ta", "Ta", "Ta", "Ta", "Se", "Se", "Se", "Se", "Se", "Se", "Se", "Se", "Se", "Se", "Se", "Se", "Se"], "positions_A": [[-19.393, 1.442, 24.561], [-17.591, 2.481, 21.938], [-19.392, 1.444, 22.393], [-17.59, 2.481, 24.106], [-19.393, 3.522, 26.364], [-19.398, 3.535, 20.14], [-15.79, 1.44, 24.561], [-13.987, 2.479, 21.938], [-15.79, 1.44, 22.392], [-13.988, 2.479, 24.106], [-15.789, 3.52, 26.364], [-15.782, 3.521, 20.134], [-17.591, 4.561, 24.56], [-15.788, 5.598, 21.938], [-17.591, 4.561, 22.392], [-15.788, 5.599, 24.106], [-17.592, 6.641, 26.363], [-17.591, 6.632, 20.132], [-19.393, 7.681, 24.558], [-17.591, 8.721, 21.937], [-19.393, 7.681, 22.388], [-17.592, 8.721, 24.105], [-19.393, 9.762, 26.363], [-19.386, 9.766, 20.132], [-13.986, 4.559, 24.561], [-12.184, 5.601, 21.94], [-13.985, 4.558, 22.393], [-12.184, 5.6, 24.107], [-13.988, 6.64, 26.364], [-13.982, 6.632, 20.141], [-15.79, 7.68, 24.56], [-13.989, 8.72, 21.941], [-15.791, 7.678, 22.392], [-13.989, 8.72, 24.107], [-15.791, 9.762, 26.364], [-15.8, 9.751, 20.14], [-17.592, 10.802, 24.56], [-15.791, 11.843, 21.938], [-17.592, 10.803, 22.392], [-15.791, 11.843, 24.106], [-17.591, 12.884, 26.364], [-17.596, 12.889, 20.134], [-10.382, 4.561, 24.56], [-8.581, 5.604, 21.938], [-10.381, 4.561, 22.392], [-8.581, 5.603, 24.106], [-10.384, 6.642, 26.364], [-10.378, 6.65, 20.14], [-12.186, 7.681, 24.562], [-10.385, 8.724, 21.941], [-12.186, 7.681, 22.394], [-10.385, 8.723, 24.107], [-12.187, 9.762, 26.364], [-12.196, 9.762, 20.141], [-13.99, 10.802, 24.561], [-12.189, 11.842, 21.938], [-13.992, 10.801, 22.393], [-12.189, 11.842, 24.106], [-13.988, 12.883, 26.364], [-13.991, 12.876, 20.134], [-10.385, 10.804, 24.56], [-8.583, 11.843, 21.937], [-10.386, 10.805, 22.392], [-8.582, 11.843, 24.105], [-10.384, 12.883, 26.363], [-10.392, 12.887, 20.132], [-12.186, 13.923, 24.56], [-10.384, 14.964, 21.937], [-12.186, 13.922, 22.392], [-10.384, 14.963, 24.105], [-12.185, 16.003, 26.364], [-12.172, 16.0, 20.139], [0.074, -0.012, 16.612], [-0.856, 3.431, 16.614], [-3.375, 0.902, 16.618], [-5.808, -1.475, 16.753], [-8.275, -3.774, 16.776], [-1.697, 6.727, 16.752], [-4.235, 4.321, 16.779], [-6.698, 1.917, 16.81], [-9.124, -0.436, 16.808], [-2.454, 10.015, 16.774], [-4.988, 7.679, 17.01], [-7.46, 5.309, 16.758], [-9.948, 2.842, 16.807], [-1.392, 1.442, 15.168], [-2.504, 4.935, 15.104], [-4.943, 2.427, 15.073], [-7.143, -0.009, 15.118], [-9.561, -2.211, 15.072], [-3.291, 8.086, 15.131], [-5.489, 6.005, 15.131], [-8.048, 3.426, 15.12], [-10.574, 0.914, 15.119], [-3.856, -1.275, 15.104], [-6.186, -3.536, 15.13], [-8.608, 6.899, 15.104], [-0.453, 10.351, 15.072], [-1.94, -0.523, 13.534], [-2.808, 2.904, 13.53], [-5.227, 0.445, 13.501], [-7.67, -1.93, 13.471], [-10.218, -4.3, 13.535], [-3.651, 6.27, 13.308], [-6.13, 3.923, 13.466], [-8.591, 1.443, 13.547], [-0.326, 5.267, 13.502], [-4.434, 9.547, 13.307], [-6.88, 7.229, 13.307], [-9.41, 4.853, 13.499], [-1.16, 8.572, 13.472], [0.0, 0.0, 10.387], [-0.832, 3.361, 10.387], [-3.326, 0.96, 10.387], [-5.821, -1.44, 10.387], [-8.316, -3.841, 10.387], [-1.663, 6.722, 10.387], [-4.158, 4.321, 10.387], [-6.653, 1.92, 10.387], [-9.148, -0.48, 10.387], [-2.495, 10.083, 10.387], [-4.99, 7.682, 10.387], [-7.484, 5.281, 10.387], [-9.979, 2.881, 10.387], [-1.386, 1.44, 8.748], [-2.218, 4.801, 8.748], [-4.712, 2.401, 8.748], [-7.207, 0.0, 8.748], [-9.702, -2.401, 8.748], [-3.049, 8.162, 8.748], [-5.544, 5.762, 8.748], [-8.039, 3.361, 8.748], [-10.534, 0.96, 8.748], [-3.881, -0.96, 8.748], [-6.376, -3.361, 8.748], [-8.87, 6.722, 8.748], [-0.554, 10.563, 8.748], [-1.94, -0.48, 7.099], [-2.772, 2.881, 7.099], [-5.267, 0.48, 7.099], [-7.762, -1.92, 7.099], [-10.256, -4.321, 7.099], [-3.604, 6.242, 7.099], [-6.098, 3.841, 7.099], [-8.593, 1.44, 7.099], [-0.277, 5.281, 7.099], [-4.435, 9.603, 7.099], [-6.93, 7.202, 7.099], [-9.425, 4.801, 7.099], [-1.109, 8.642, 7.099]]}}], "notes_on_the_results": {"notes": ["in the second cell, the contact's top layer has distorted, by up to 0.32 Å, as in a charge density wave that fits this cell or by the sheet's pull, while the slab's bottom was held flat, so the barriers include any change that this makes in the contact"]}, "run_times": ["starting structure from the learned potential PET-MAD, 2 runs (12 to 150 atoms): 31 to 124 s each on 16 vCPUs (AMD EPYC).", "r²SCAN+rVV10 relaxation in our DFT code (12 atoms): 78 s on 16 vCPUs (Intel Xeon).", "r²SCAN+rVV10 single point in our DFT code (12 atoms): 32 s on 16 vCPUs (AMD EPYC).", "r²SCAN+rVV10 single points on the whole and its two parts in our DFT code (12 atoms): 20 s on 16 vCPUs (AMD EPYC).", "r²SCAN+rVV10 relaxation in our DFT code (150 atoms): 1,854 s on 60 vCPUs (AMD EPYC).", "r²SCAN+rVV10 single point in our DFT code (150 atoms): 221 s on 60 vCPUs (AMD EPYC).", "r²SCAN+rVV10 single points on the whole and its two parts in our DFT code (150 atoms): 292 s on 60 vCPUs (AMD EPYC).", "single point in r²SCAN+rVV10, in our DFT code (6 atoms): 35 s on 8 vCPUs (Intel Xeon).", "single point in r²SCAN+rVV10, in our DFT code (78 atoms): 177 s on 16 vCPUs (Intel Xeon)."]}